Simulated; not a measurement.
{"formula": "KBa4B3N6", "space_group": "Im-3m", "property": "Bader charges", "method": {"name": "r²SCAN, with Bader's analysis of the density", "program": "our DFT code", "known_error": "In our tests on over 100 crystals, our DFT code's and VASP's mean charges of an element differed by 0.01 e in the median, and by about 0.3 e at most, in perchlorates, where our DFT code's match a calculation with all the electrons."}, "notes": ["A Bader charge is not an oxidation state: in a salt it's usually smaller, and in an alloy it also counts how the atoms share the space.", "Our own script averages the atoms' charges, and gives any maximum of the density on a bond between two like atoms of a non-metal or metalloid to those atoms.", "The remaining notes are on the crystal's structure and ground state.", "The gap in r²SCAN is typically 20 to 30% too narrow, by our tests."], "structure": {"cell": {"a": 8.049}, "sites": [["K", "2a", 0, 0, 0], ["Ba", "8c", 0.25, 0.25, 0.25], ["B", "6b", 0, 0.5, 0.5], ["N", "12e", 0.333, 0, 0]], "relaxed_in": "r²SCAN", "starting_structure": "a calculated one, made by putting other elements into a structure from the Materials Project or the Crystallography Open Database and relaxing it with the learned potential PET-OMat"}, "values": {"mean_charges_e": {"K": 0.78, "Ba": 1.51, "B": 2.08, "N": -2.18}, "mean_basin_volumes_Å3": {"K": 15.5, "Ba": 26.0, "B": 4.0, "N": 21.5}}, "ground_state": {"method": "r²SCAN", "program": "our DFT code", "energy_above_hull_meV_per_atom": 0, "magnetic_order": "none"}, "run_times": {"this_property": ["Our DFT code, r²SCAN single point with Bader charges (14 atoms, 6×6×6 k-mesh): 16 s on 4 vCPUs (Intel Xeon)."]}}